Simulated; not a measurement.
{"series": "Rh(C2H4)2(acac)* + O* → Rh(CH3C(O)CHC(CH2)O)(C2H4)2* + OH* (acac is acetylacetonate, C5H7O2), on the clean faces of conductors", "what_changes": "the face", "about": "These values are gathered from the members' own records, and the series may have further members that aren't given here. A pair of members is compared in the methods that have both. The methods disagree on it if two put it in opposite orders, each by more than any stated margin, and it's otherwise too close to tell if one is within that margin. Signs are counted likewise. A percentage is null where the mean size is within the margin. Agreement between methods doesn't show that they're right.", "quantities": [{"quantity": "the reaction's energy, in eV", "methods_and_checks": ["Plane-wave PAW DFT. rev-vdW-DF2 made the structures and vibrations, from starts that learned potentials proposed, and r²SCAN+rVV10, optB88-vdW and RPBE are single points on those structures. optB88-vdW is close kin to rev-vdW-DF2, so their agreement shows little, and RPBE has no dispersion, so it binds large fragments too weakly. A star marks what is adsorbed. Each fragment is alone in its cell on a clean face, where a film that grows is crowded and rough. Energies are electronic, with no zero-point energy unless they say so. Against 9 binding energies of H, O and small molecules on Ru, Rh and Ir, derived from measurements, the mean absolute error was 0.33 eV (29% of the mean size) in rev-vdW-DF2, 0.49 (43%) in r²SCAN+rVV10, 0.33 (29%) in optB88-vdW and 0.29 (25%) in RPBE. In rev-vdW-DF2, all of them were too strong. RPBE's error is mostly that of NH₃ and two alkanes, which it binds too weakly or not at all. In rev-vdW-DF2, 7 differences between them of over 0.2 eV (0.61 on average) were 25% off, and 100% had the right sign. So rev-vdW-DF2 missed our pass mark (0.2 eV and 25%, with differences under 50% off and 85% right in sign). Trends between faces are barely tested. No measured case had a halogen, a precursor or a large ligand, or was on Mo or a compound. In all 26 whole reactions that were checked against tabulated enthalpies (of metal halides, carbonyls and RuO₄), all four methods put the way from the gaseous precursor to the film too far uphill, by a mean 1.6 to 1.9 eV a molecule (47% to 57% of the mean size). Their spread doesn't show this error, and how it's shared among the steps is unknown."], "members": [{"member": "Rh(100)", "rev-vdW-DF2": -0.53, "r²SCAN+rVV10": -0.57, "optB88-vdW": -0.53, "RPBE": -0.52}, {"member": "Rh(111)", "note": "Rh(C2H4)2(acac)* is taken as it lands from the gas, with no full bond from its Rh to the slab. A form with one may be much lower, and may be the one in which it lands on another face.", "rev-vdW-DF2": -0.05, "r²SCAN+rVV10": -0.13, "optB88-vdW": 0.03, "RPBE": 0.1}, {"member": "Rh(211)", "rev-vdW-DF2": -1.46, "r²SCAN+rVV10": -1.66, "optB88-vdW": -1.33, "RPBE": -1.06}], "agreement": {"margin": 0.05, "all methods but RPBE": {"on_each_member's_sign": {"agree": 2, "disagree": 0, "too_close_to_tell": 1}, "on_each_pair's_order": {"agree": 3, "disagree": 0}}, "all methods": {"on_each_member's_sign": {"agree": 2, "disagree": 1}, "on_each_pair's_order": {"agree": 3, "disagree": 0}}, "r²SCAN+rVV10 against rev-vdW-DF2": {"on_each_member's_sign": {"agree": 2, "disagree": 0, "too_close_to_tell": 1}, "on_each_pair's_order": {"agree": 3, "disagree": 0}, "mean_difference": -0.107, "mean_absolute_difference_as_percent_of_the_mean_size": 15.7, "mean_absolute_difference_in_changes_between_members_as_percent_of_their_mean_size": 11.3}, "optB88-vdW against rev-vdW-DF2": {"on_each_member's_sign": {"agree": 2, "disagree": 0, "too_close_to_tell": 1}, "on_each_pair's_order": {"agree": 3, "disagree": 0}, "mean_difference": 0.07, "mean_absolute_difference_as_percent_of_the_mean_size": 10.3, "mean_absolute_difference_in_changes_between_members_as_percent_of_their_mean_size": 9.2}, "RPBE against rev-vdW-DF2": {"on_each_member's_sign": {"agree": 2, "disagree": 0, "too_close_to_tell": 1}, "on_each_pair's_order": {"agree": 3, "disagree": 0}, "mean_difference": 0.187, "mean_absolute_difference_as_percent_of_the_mean_size": 27.5, "mean_absolute_difference_in_changes_between_members_as_percent_of_their_mean_size": 27.7}}}, {"quantity": "the barrier, as the rise from the reactants to the highest of them, the top and the products, in eV", "methods_and_checks": ["Plane-wave PAW DFT. rev-vdW-DF2 made the structures and vibrations, from starts that learned potentials proposed, and r²SCAN+rVV10, optB88-vdW and RPBE are single points on those structures. optB88-vdW is close kin to rev-vdW-DF2, so their agreement shows little, and RPBE has no dispersion, so it binds large fragments too weakly. A star marks what is adsorbed. Each fragment is alone in its cell on a clean face, where a film that grows is crowded and rough. Energies are electronic, with no zero-point energy unless they say so. Against 15 barriers of small molecules on Ru, Rh, Ir and NiAl, derived from measurements (three are those of functionals that match molecular beams, one of them RPBE), the mean absolute error was 0.41 eV (46% of the mean size) in rev-vdW-DF2, 0.50 (55%) in r²SCAN+rVV10, 0.35 (39%) in optB88-vdW and 0.16 (18%) in RPBE. On average rev-vdW-DF2 put the 7 from the gas 0.56 eV (77%) too low, the 5 splittings on the surface 0.29 eV (31%) too low and the 3 recombinations 0.28 eV (22%) too high. In rev-vdW-DF2, 29 differences between them of over 0.2 eV (0.87 on average) were 58% off, and 86% had the right sign. So rev-vdW-DF2 missed our pass mark (0.2 eV and 25%, with differences under 50% off and 85% right in sign). RPBE met it. Trends between faces are barely tested. No measured case had a halogen, a precursor or a large ligand, or was on Mo or a silicide. In all 26 whole reactions that were checked against tabulated enthalpies (of metal halides, carbonyls and RuO₄), all four methods put the way from the gaseous precursor to the film too far uphill, by a mean 1.6 to 1.9 eV a molecule (47% to 57% of the mean size). Their spread doesn't show this error, and how it's shared among the steps is unknown."], "members": [{"member": "Rh(100)", "rev-vdW-DF2": 0.94, "r²SCAN+rVV10": 0.98, "optB88-vdW": 1.0, "RPBE": 1.05}, {"member": "Rh(111)", "note": "Rh(C2H4)2(acac)* is taken as it lands from the gas, with no full bond from its Rh to the slab. A form with one may be much lower, and may be the one in which it lands on another face.", "rev-vdW-DF2": 1.06, "r²SCAN+rVV10": 1.1, "optB88-vdW": 1.05, "RPBE": 1.05}, {"member": "Rh(211)", "rev-vdW-DF2": 0.9, "r²SCAN+rVV10": 0.92, "optB88-vdW": 0.94, "RPBE": 1.05}], "agreement": {"margin": 0.05, "all methods but RPBE": {"on_each_member's_sign": {"agree": 3, "disagree": 0}, "on_each_pair's_order": {"agree": 1, "disagree": 0, "too_close_to_tell": 2}}, "all methods": {"on_each_member's_sign": {"agree": 3, "disagree": 0}, "on_each_pair's_order": {"agree": 0, "disagree": 0, "too_close_to_tell": 3}}, "r²SCAN+rVV10 against rev-vdW-DF2": {"on_each_member's_sign": {"agree": 3, "disagree": 0}, "on_each_pair's_order": {"agree": 2, "disagree": 0, "too_close_to_tell": 1}, "mean_difference": 0.0333, "mean_absolute_difference_as_percent_of_the_mean_size": 3.4, "mean_absolute_difference_in_changes_between_members_as_percent_of_their_mean_size": 12.5}, "optB88-vdW against rev-vdW-DF2": {"on_each_member's_sign": {"agree": 3, "disagree": 0}, "on_each_pair's_order": {"agree": 1, "disagree": 0, "too_close_to_tell": 2}, "mean_difference": 0.03, "mean_absolute_difference_as_percent_of_the_mean_size": 3.8, "mean_absolute_difference_in_changes_between_members_as_percent_of_their_mean_size": 43.8}, "RPBE against rev-vdW-DF2": {"on_each_member's_sign": {"agree": 3, "disagree": 0}, "on_each_pair's_order": {"agree": 0, "disagree": 0, "too_close_to_tell": 3}, "mean_difference": 0.0833, "mean_absolute_difference_as_percent_of_the_mean_size": 9.3, "mean_absolute_difference_in_changes_between_members_as_percent_of_their_mean_size": 100.0}}}]}